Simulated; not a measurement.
{"formula": "CsLi2(NH2)3", "space_group": "Cmcm", "property": "spin–orbit splittings at the band edges", "method": {"name": "r²SCAN with spin–orbit coupling", "program": "dft", "known_error": "In our tests on 11 semiconductors with no atom heavier than tellurium, r²SCAN's split-off energies were typically 5% under the measured ones (in Carrier and Wei, arXiv:cond-mat/0403409), while its gaps are usually too narrow, and its spin splittings have had only one test against measurement (Sakano et al., arXiv:1205.3005)."}, "notes": ["The bands, and so the gap, were made self-consistent with spin–orbit coupling, with no atom moved.", "The crystal has an inversion, which with time reversal keeps every level twofold, so no band's spins are split.", "The remaining notes are on the crystal's structure and ground state.", "The gap in r²SCAN+rVV10 is typically 20 to 30% too narrow, by our tests."], "caution": "The crystal's structure or ground state is in some doubt; see the notes after the results.", "values": {"r²SCAN_gap_without_the_coupling_eV": 2.86, "r²SCAN_gap_with_the_coupling_eV": 2.86, "valence_top_at": "Γ", "conduction_bottom_at": "Γ", "valence_spin_splitting_meV": 0, "valence_spin_splitting_coefficient_α_eV_Å": 0, "conduction_spin_splitting_meV": 0, "conduction_spin_splitting_coefficient_α_eV_Å": 0}, "structure": {"cell": {"a": 8.626, "b": 10.992, "c": 5.362}, "sites": [["Cs", "4c", 0, 0.2052, 0.25], ["Li", "8e", 0.3561, 0, 0], ["N", "4c", 0, 0.5966, 0.25], ["N", "8g", 0.2268, 0.9027, 0.25], ["H", "8g", 0.0913, 0.6559, 0.25], ["H", "8g", 0.1181, 0.9397, 0.25], ["H", "8g", 0.2026, 0.812, 0.25]], "relaxed_in": "r²SCAN+rVV10", "starting_structure": "a measured one from the Crystallography Open Database"}, "ground_state": {"method": "r²SCAN+rVV10", "program": "dft", "energy_above_hull_meV_per_atom": 0, "magnetic_order": "none"}, "notes_on_the_results": {"notes": ["Without the coupling, neither edge is a threefold level that lies clear of the other bands, so no split-off energy is given.", "The remaining notes are on the crystal's structure and ground state.", "Learned potentials relaxed some other structures of this formula and put them higher, and DFT didn't calculate them, so one may still be lower."]}, "run_times": {"this_property": ["r²SCAN single point (24 atoms, 48 k-points): 7 s on 4 vCPUs (AMD EPYC).", "r²SCAN single point (24 atoms, 180 k-points): 6 s on 16 vCPUs (AMD EPYC).", "r²SCAN single point with band energies (24 atoms, 48 k-points, bands at 67 k-points): 7 s on 16 vCPUs (AMD EPYC).", "r²SCAN single point with band energies (24 atoms, 48 k-points, bands at 4 k-points): 7 s on 4 vCPUs (AMD EPYC).", "r²SCAN+SOC single point with band energies (24 atoms, 48 k-points, with a search for the band edges over many further k-points): 6 s on 16 vCPUs (AMD EPYC).", "Together these used 6.0 vCPU-minutes."]}}